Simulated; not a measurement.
{"formula": "Y5Pd2Sn", "space_group": "I4/mcm", "property": "relaxed structure and formation energy", "method": {"name": "r²SCAN", "program": "dft", "known_error": "On alloys and other crystals with few anions or none in our tests, it missed measured formation enthalpies by 0.05 eV per atom and volumes by 1.5% on average. Its competing phases and elements may have used any of our builds. Put on one zero, their energies agreed within 0.13 meV per atom in nine of ten, but about one magnetic run in fifty ended in another state."}, "notes": ["A learned potential took the relaxation's first steps, and DFT finished it. No distortion of lower symmetry was looked for, except any that an order of spins or orbitals brings, so the crystal may be unstable against one.", "The values with spin–orbit coupling rest on a further run, with no atom moved. All the others leave it out.", "The hull is built from a list of measured and predicted phases of these elements, in the same method. Most of those were relaxed by a learned potential and then loosely by DFT, which in a few left the potential's cell as it was.", "In our tests the cohesive energies of 22 transition metals missed by 0.4 eV per atom on average, and a compound carries its elements' errors in proportion.", "The states at the Fermi level are averaged over about 0.1 eV.", "A label such as Y1 counts that element's sites, in the structure's order.", "The formation energy is relative to hcp Y (ferromagnetic in r²SCAN, unlike the real metal; the moments lower that metal by about 40 meV per Y atom), fcc Pd (ferromagnetic in r²SCAN, unlike the real metal; the moments lower that metal by about 10 meV per Pd atom) and grey Sn.", "Our list of phases has no other structure of this formula, so none was compared.", "r²SCAN puts grey tin, the reference for Sn, about 0.1 eV per atom too far below white tin, the metal (against the real difference in Mehl et al., arXiv:2010.07168). So a metal's formation energy can be about 0.1 eV too high for each Sn atom, as our fit to measured intermetallics also finds, with a wide scatter. That changes its energy above the hull only where elemental Sn is a competing phase."], "structure": {"cell": {"a": 7.829, "c": 13.519}, "sites": [["Y", "4c", 0, 0, 0], ["Y", "16l", 0.1574, 0.6574, 0.1419], ["Pd", "8h", 0.3656, 0.8656, 0], ["Sn", "4a", 0, 0, 0.25]], "relaxed_in": "r²SCAN", "before_relaxation": {"source": "a calculated one from the Alexandria database", "space_group": "I4/mcm", "cell": {"a": 7.846, "c": 13.565}, "sites": [["Y", "4c", 0, 0, 0], ["Y", "16l", 0.1578, 0.6578, 0.1424], ["Pd", "8h", 0.3659, 0.8659, 0], ["Sn", "4a", 0, 0, 0.25]]}}, "values": {"formation_energy_eV_per_atom": -0.739, "energy_above_hull_meV_per_atom": 17, "cohesive_energy_eV_per_atom": 4.75, "band_gap_eV": 0.0, "states_at_fermi_level_per_eV_per_atom": 0.9, "unenhanced_sommerfeld_coefficient_mJ_per_K2_per_mol_of_atoms": 2.12, "density_g_per_cm3": 6.22, "volume_Å3_per_atom": 25.89, "magnetic_order": "none", "formation_energy_with_spin_orbit_eV_per_atom": -0.739, "band_gap_with_spin_orbit_eV": 0.0, "states_at_fermi_level_with_spin_orbit_per_eV_per_atom": 0.89, "dimensions_of_bonding": 3, "is_polar": false, "nearest_neighbours_Å": {"Pd–Pd": 2.98, "Y–Pd": 2.99, "Y–Sn": 3.29}, "neighbours": {"Y1": "4 Pd at 3.05 Å, 2 Sn at 3.38 Å and 8 Y at 3.52 Å", "Y2": "3 Pd (2 at 2.99 and 1 at 3.00 Å), 2 Sn at 3.29 Å and 7 Y at 3.48 to 3.84 Å", "Pd": "1 Pd at 2.98 Å and 8 Y (4 at 2.99, 2 at 3.00 and 2 at 3.05 Å)", "Sn": "10 Y (8 at 3.29 and 2 at 3.38 Å)"}, "lowest_mixture_of_other_formulas": [{"formula": "YPd", "space_group": "Cmcm", "share_of_atoms": 0.333, "formation_energy_eV_per_atom": -0.921, "structure_is_from": "the Materials Project"}, {"formula": "Y3Pd", "space_group": "Pnma", "share_of_atoms": 0.333, "formation_energy_eV_per_atom": -0.481, "structure_is_from": "the Materials Project"}, {"formula": "Y5Sn3", "space_group": "P6_3/mcm", "share_of_atoms": 0.333, "formation_energy_eV_per_atom": -0.866, "structure_is_from": "the Materials Project"}], "energy_above_that_mixture_meV_per_atom": 17}, "notes_on_the_results": {"notes": ["The relaxed crystal is itself among the listed phases, one from Alexandria.", "No lower state came from starting with parallel or opposed spins. The first, coarse run had moments, which died in the relaxation."]}, "run_times": {"relaxation_and_ground_state": ["The learned potential PET-MAD, first guess at the structure, which DFT may not use (16 atoms): 14 s on 4 vCPUs (AMD EPYC).", "r²SCAN single point, 9 runs (16 atoms): from 13 s (75 k-points, light settings) to 30 s (75 k-points, spin-polarised, light settings) on 4 vCPUs (AMD EPYC), summing to 3.9 min.", "r²SCAN single point, 8 runs (16 atoms): from 12 s (245 k-points) to 34 s (75 k-points, spin-polarised, light settings) on 16 vCPUs (AMD EPYC), summing to 2.7 min.", "r²SCAN relaxation, 2 runs (16 atoms, 5×5×5 k-mesh, spin-polarised, 5 steps): 36 to 39 s each on 16 vCPUs (AMD EPYC).", "r²SCAN single point with band energies (16 atoms, 5×5×5 k-mesh, bands at 70 k-points): 16 s on 16 vCPUs (AMD EPYC).", "r²SCAN single point with density of states (16 atoms, 75 k-points, 600-point k-mesh for the density of states): 15 s on 16 vCPUs (AMD EPYC).", "r²SCAN+SOC single point with density of states (16 atoms, 75 k-points, 600-point k-mesh for the density of states): 45 s on 16 vCPUs (AMD EPYC).", "Together these used 1.7 vCPU-hours."]}}